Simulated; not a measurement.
{"formula": "Cs3AcU2Te6", "space_group": "C2/m", "property": "electric field gradients and quadrupole couplings", "method": {"name": "r²SCAN+rVV10", "program": "dft", "known_error": "In our tests on 74 crystals, none a known magnet or with a U, 83 quadrupole couplings lay typically 10% from the measured ones, but small ones can be far off, and in four salts with nearly degenerate d orbitals Fe's Mössbauer splittings were mostly 1.6 to 3 times too large."}, "notes": ["The gradients are for atoms at rest. Vzz is the tensor's principal value of largest size. A coupling is the size of eQVzz/h, for the isotope's tabulated quadrupole moment Q (Stone, IAEA, INDC(NDS)-0833, 2021). A site's number counts its element's sites in the structure's order.", "Spin–orbit coupling is left out, which can move the gradients at and beside U and Te. In our tests it moved some heavy elements' by next to nothing, and Bi's in Bi₂Se₃ by over half.", "We haven't compared a gradient at Ac with measurement, so the known error doesn't cover it.", "The gradients are those of the magnetic state, whose order, uneven filling of the orbitals or slight distortion can give a site a gradient or an asymmetry that the structure's symmetry forbids. Where it makes a site's atoms differ, the largest is given. An NQR line leaves out the hyperfine field of that order, which would split it.", "The remaining notes are on the crystal's structure and ground state.", "A partly filled 5f shell has several states in r²SCAN, and a calculation can end in one that is up to 0.1 eV per atom above the lowest, with another gap and another ranking of the magnetic orders.", "The ground state's moments on uranium are the spins alone, without the orbital moments that spin–orbit coupling brings. The real moments on uranium, and their order, may be quite different, or they may vanish.", "The ground state's two gaps alone don't show whether spin–orbit coupling has inverted the bands.", "With spin–orbit coupling a gap in r²SCAN+rVV10 is usually too narrow, unless the bands are inverted, so it needn't be nearer the real one than the gap without.", "r²SCAN+rVV10 can choose the wrong magnetic order, or give one to a crystal that really has none."], "caution": "The crystal's structure or ground state is in some doubt; see the notes after the results.", "structure": {"cell": {"a": 8.179, "b": 14.16, "c": 9.287, "beta": 107.08}, "sites": [["Cs", "2a", 0, 0, 0], ["Cs", "4g", 0, 0.337, 0], ["Ac", "2d", 0, 0.5, 0.5], ["U", "4h", 0, 0.1671, 0.5], ["Te", "4i", 0.2212, 0, 0.6981], ["Te", "8j", 0.2391, 0.3277, 0.6999]], "relaxed_in": "r²SCAN+rVV10", "starting_structure": "a calculated one from the Alexandria database"}, "values": {"sites": {"Cs1": {"Vzz_1e21_V_per_m2": -8.24, "asymmetry": 0.04, "Vzz_axis": "at 38° to its shortest bond (to Te)", "isotope": "133Cs", "quadrupole_coupling_size_MHz": 0.683, "highest_NQR_line_MHz": 0.146}, "Cs2": {"Vzz_1e21_V_per_m2": -8.06, "asymmetry": 0.0, "Vzz_axis": "at 43° to its shortest bond (to Te)", "isotope": "133Cs", "quadrupole_coupling_size_MHz": 0.669, "highest_NQR_line_MHz": 0.143}, "Ac": {"Vzz_1e21_V_per_m2": 6.86, "asymmetry": 0.09}, "U": {"Vzz_1e21_V_per_m2": null}, "Te1": {"Vzz_1e21_V_per_m2": -0.99, "asymmetry": 0.3}, "Te2": {"Vzz_1e21_V_per_m2": -0.9, "asymmetry": 0.18}}}, "ground_state": {"method": "r²SCAN+rVV10", "program": "dft", "energy_above_hull_meV_per_atom": 0, "magnetic_order": "ferromagnetic", "kind_of_order_is_decided_in_this_method": false}, "notes_on_the_results": {"notes": ["In 10²¹ V/m², Vzz comes out as +1.38 (asymmetry 0.22) at U. That isn't given as a value, since the f shell may be partly filled, and this calculation can't be relied on for which of its orbitals are filled.", "The remaining notes are on the crystal's structure and ground state.", "The magnetic order is undecided, since the lowest states are too close to rank with confidence.", "The gap depends on the order: in r²SCAN+rVV10 and on the same k-points, another state, with opposed spins and no net moment, has a gap that is 0.08 eV wider.", "In r²SCAN+rVV10, a gap as narrow as this crystal's is often half the real one, or less."]}, "run_times": {"this_property": ["r²SCAN+rVV10 single point with electric field gradients (12 atoms, 100 k-points, spin-polarised): 14 min on 16 vCPUs (Intel Xeon)."]}}